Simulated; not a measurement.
{"series": "O replaced by 2 Cl, on a rearranged form of bare anatase TiO₂(001)", "what_changes": "the coverage", "about": "These values are gathered from the members' own records, and the series may have further members that aren't given here. A pair of members is compared in the methods that have both. The methods disagree on it if two put it in opposite orders, each by more than any stated margin, and it's otherwise too close to tell if one is within that margin. Signs are counted likewise. A percentage is null where the mean size is within the margin. Agreement between methods doesn't show that they're right.", "quantities": [{"quantity": "the mean energy of O(surface) + 2 HCl(g) → 2 Cl(surface) + H₂O(g), in eV", "methods_and_checks": ["r²SCAN+rVV10, on the lowest structures that a search on learned potentials and DFT's relaxations found. A mean or a change counts from the starting surface. RPBE, rev-vdW-DF2 and HSE06 are single points on the r²SCAN+rVV10 structures and lattice, and of those only rev-vdW-DF2 has dispersion. The cell keeps the untreated lattice, so a modified layer can be strained. Energies have no zero-point, thermal or spin–orbit terms, and none is a barrier. These values haven't been checked against measurements. The starting surface is a rearranged form, which a search with nothing added found below the surface as it was first made."], "members": [{"member": "0.8 per nm², or 1/9 for each (1×1) cell of the unreconstructed face", "note": "Back bonds broken in the cell, besides those of the atoms that were exchanged: 1. Added atoms that lie beneath a neighbour: 0. Atoms other than H, N, O, S and halogens that lie over 1.2 Å from the starting places that they best match: 1 Ti (up to 2.3 Å). New bonds among the surface's own atoms: 5 Ti–O.", "r²SCAN+rVV10": -2.85, "rev-vdW-DF2": -2.33}, {"member": "1.6 per nm², or 2/9 for each (1×1) cell of the unreconstructed face", "note": "Back bonds broken in the cell, besides those of the atoms that were exchanged: 1. Added atoms that lie beneath a neighbour: 0. Atoms other than H, N, O, S and halogens that lie over 1.2 Å from the starting places that they best match: 1 Ti (up to 2.4 Å). New bonds among the surface's own atoms: 4 Ti–O.", "r²SCAN+rVV10": -2.16, "RPBE": -1.0, "rev-vdW-DF2": -1.81, "HSE06": -1.74}, {"member": "3.1 per nm², or 4/9 for each (1×1) cell of the unreconstructed face", "note": "Back bonds broken in the cell, besides those of the atoms that were exchanged: 0. Added atoms that lie beneath a neighbour: 0. Atoms other than H, N, O, S and halogens that lie over 1.2 Å from the starting places that they best match: 2 Ti (up to 3.4 Å). New bonds among the surface's own atoms: 3 Ti–O.", "r²SCAN+rVV10": -1.63, "RPBE": -0.68, "rev-vdW-DF2": -1.37, "HSE06": -1.25}, {"member": "5.5 per nm², or 7/9 for each (1×1) cell of the unreconstructed face", "note": "Back bonds broken in the cell, besides those of the atoms that were exchanged: 1. Added atoms that lie beneath a neighbour: 3. Atoms other than H, N, O, S and halogens that lie over 1.2 Å from the starting places that they best match: 3 Ti (up to 5.8 Å; 2 lifted by over 1.5 Å, and at most 3.5). New bonds among the surface's own atoms: 1 Ti–O.", "r²SCAN+rVV10": -1.05, "RPBE": -0.6, "rev-vdW-DF2": -0.93, "HSE06": -0.85}, {"member": "7.0 per nm², or 1 for each (1×1) cell of the unreconstructed face", "note": "Back bonds broken in the cell, besides those of the atoms that were exchanged: 3. Added atoms that lie beneath a neighbour: 1. Atoms other than H, N, O, S and halogens that lie over 1.2 Å from the starting places that they best match: 4 Ti (up to 6.0 Å; 3 lifted by over 1.5 Å, and at most 5.1). New bonds among the surface's own atoms: 4 Ti–O.", "r²SCAN+rVV10": -0.86, "RPBE": -0.41, "rev-vdW-DF2": -0.76, "HSE06": -0.64}]}, {"quantity": "the rise of the vacuum level over the slab's inside, in eV", "methods_and_checks": ["r²SCAN+rVV10, on the lowest structures that a search on learned potentials and DFT's relaxations found. A mean or a change counts from the starting surface. RPBE, rev-vdW-DF2 and HSE06 are single points on the r²SCAN+rVV10 structures and lattice, and of those only rev-vdW-DF2 has dispersion. The cell keeps the untreated lattice, so a modified layer can be strained. Energies have no zero-point, thermal or spin–orbit terms, and none is a barrier. These values haven't been checked against measurements. The starting surface is a rearranged form, which a search with nothing added found below the surface as it was first made. A rebuilt layer's shift of levels depends on the structure that its search ended in, which all the methods share. In 76 such layers a second search moved it by a mean 22% (0.24 eV) in r²SCAN+rVV10, and by up to 2 eV, with a change of sign. It moved 78 plain overlayers' shifts by a mean 4%, and seven of those by 0.05 to 0.5 eV."], "members": [{"member": "0.8 per nm², or 1/9 for each (1×1) cell of the unreconstructed face", "r²SCAN+rVV10": 0.53, "RPBE": 0.53, "rev-vdW-DF2": 0.5, "HSE06": 0.54}, {"member": "1.6 per nm², or 2/9 for each (1×1) cell of the unreconstructed face", "r²SCAN+rVV10": 0.89, "RPBE": 0.89, "rev-vdW-DF2": 0.82, "HSE06": 0.9}, {"member": "3.1 per nm², or 4/9 for each (1×1) cell of the unreconstructed face", "r²SCAN+rVV10": 1.16, "RPBE": 1.16, "rev-vdW-DF2": 1.04, "HSE06": 1.21}, {"member": "5.5 per nm², or 7/9 for each (1×1) cell of the unreconstructed face", "r²SCAN+rVV10": 1.47, "RPBE": 1.45, "rev-vdW-DF2": 1.31, "HSE06": 1.55}, {"member": "7.0 per nm², or 1 for each (1×1) cell of the unreconstructed face", "r²SCAN+rVV10": 1.53, "RPBE": 1.54, "rev-vdW-DF2": 1.38, "HSE06": 1.57}], "agreement": {"margin": 0.03, "all methods": {"on_each_member's_sign": {"agree": 5, "disagree": 0}, "on_each_pair's_order": {"agree": 9, "disagree": 0, "too_close_to_tell": 1}}, "RPBE against r²SCAN+rVV10": {"on_each_member's_sign": {"agree": 5, "disagree": 0}, "on_each_pair's_order": {"agree": 10, "disagree": 0}, "mean_difference": -0.002, "mean_absolute_difference_as_percent_of_the_mean_size": 0.5, "mean_absolute_difference_in_changes_between_members_as_percent_of_their_mean_size": 2.3}, "rev-vdW-DF2 against r²SCAN+rVV10": {"on_each_member's_sign": {"agree": 5, "disagree": 0}, "on_each_pair's_order": {"agree": 10, "disagree": 0}, "mean_difference": -0.106, "mean_absolute_difference_as_percent_of_the_mean_size": 9.5, "mean_absolute_difference_in_changes_between_members_as_percent_of_their_mean_size": 13.2}, "HSE06 against r²SCAN+rVV10": {"on_each_member's_sign": {"agree": 5, "disagree": 0}, "on_each_pair's_order": {"agree": 9, "disagree": 0, "too_close_to_tell": 1}, "mean_difference": 0.038, "mean_absolute_difference_as_percent_of_the_mean_size": 3.4, "mean_absolute_difference_in_changes_between_members_as_percent_of_their_mean_size": 7.0}}}, {"quantity": "the energy to take off TiCl₄(g), in eV", "methods_and_checks": ["r²SCAN+rVV10. Each value is one local removal from the lowest structure that a search found, with ligands from within 5 Å. What stays behind was only relaxed, so a value is an upper bound, and can jump by several eV between members with the atom that was within reach and how well its hole heals. All the methods share those structures, so their agreement doesn't make such a jump a trend in etching. None has been checked against a measurement. RPBE, rev-vdW-DF2 and HSE06 are single points on the r²SCAN+rVV10 structures and lattice, and of those only rev-vdW-DF2 has dispersion. The cell keeps the untreated lattice, so a modified layer can be strained. Energies have no zero-point, thermal or spin–orbit terms, and none is a barrier."], "members": [{"member": "1.6 per nm², or 2/9 for each (1×1) cell of the unreconstructed face", "note": "Bonds cut: 4 Ti–O and 5 Ti–Cl. It had 1 of its 4 ligands, and took 3 from other atoms. With the rest in its lowest known form it would be 6.81 eV in r²SCAN+rVV10.", "r²SCAN+rVV10": 6.92, "RPBE": 4.18, "rev-vdW-DF2": 6.07, "HSE06": 5.87}, {"member": "3.1 per nm², or 4/9 for each (1×1) cell of the unreconstructed face", "note": "Bonds cut: 2 Ti–O and 4 Ti–Cl. It had 3 of its 4 ligands, and took 1 from other atoms.", "r²SCAN+rVV10": 3.22, "RPBE": 1.14, "rev-vdW-DF2": 2.71, "HSE06": 2.44}, {"member": "5.5 per nm², or 7/9 for each (1×1) cell of the unreconstructed face", "note": "Bonds cut: 1 Ti–O and 1 Ti–Cl. It had 3 of its 4 ligands, and took 1 from other atoms.", "r²SCAN+rVV10": 0.79, "RPBE": -0.11, "rev-vdW-DF2": 0.69, "HSE06": 0.23}, {"member": "7.0 per nm², or 1 for each (1×1) cell of the unreconstructed face", "note": "Bonds cut: 1 Ti–O and 2 Ti–Cl. It had 3 of its 4 ligands, and took 1 from other atoms.", "r²SCAN+rVV10": 1.83, "RPBE": 0.31, "rev-vdW-DF2": 1.64, "HSE06": 0.96}], "agreement": {"margin": 0.03, "all methods": {"on_each_member's_sign": {"agree": 3, "disagree": 1}, "on_each_pair's_order": {"agree": 6, "disagree": 0}}, "RPBE against r²SCAN+rVV10": {"on_each_member's_sign": {"agree": 3, "disagree": 1}, "on_each_pair's_order": {"agree": 6, "disagree": 0}, "mean_difference": -1.81, "mean_absolute_difference_as_percent_of_the_mean_size": 56.7, "mean_absolute_difference_in_changes_between_members_as_percent_of_their_mean_size": 30.7}, "rev-vdW-DF2 against r²SCAN+rVV10": {"on_each_member's_sign": {"agree": 4, "disagree": 0}, "on_each_pair's_order": {"agree": 6, "disagree": 0}, "mean_difference": -0.413, "mean_absolute_difference_as_percent_of_the_mean_size": 12.9, "mean_absolute_difference_in_changes_between_members_as_percent_of_their_mean_size": 13.0}, "HSE06 against r²SCAN+rVV10": {"on_each_member's_sign": {"agree": 4, "disagree": 0}, "on_each_pair's_order": {"agree": 6, "disagree": 0}, "mean_difference": -0.815, "mean_absolute_difference_as_percent_of_the_mean_size": 25.5, "mean_absolute_difference_in_changes_between_members_as_percent_of_their_mean_size": 7.9}}}]}